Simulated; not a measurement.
{"reaction": "[Ba(H₂O)₉]²⁺ + Br⁻ ⇌ [BaBr(H₂O)₈]⁺ + H₂O", "what": "Binding of Br⁻, to give Ba(II) with 1 × bromide, at a net charge of +1", "ligand": {"name": "bromide", "as_a_neutral_molecule": "HBr", "SMILES_without_its_movable_protons,_and_with_its_donors_numbered": "[Br-:1]"}, "about": "An equilibrium in water at 25 °C and infinite dilution, of the sort that decides what wet etches, cleans and polishes dissolve and keep in solution. A complex here has one central atom, and is given in its lowest form found, with whatever number of bound waters that has. Ions and ligands are crossed to fill series, so many of these species would really precipitate, polymerise or react further, or form too slowly to be seen, and none of that is considered.", "series": ["Binding of Br⁻, to give M(II) with 1 × bromide, at a net charge of +1", "Binding of L, with a charge of −1, to give Ba(II) with 1 × L, at a net charge of +1", "Binding of Br⁻, to give Ba(II) with n × bromide, at a net charge of +2 − n"], "method": {"solvent": "There are two models of the water, both inside a continuum. The fuller one gives each solute 12 explicit outer waters, beyond any that are bound to its centre. The other has no outer waters. The continuum has no hydrogen bonds, and hydrates small or highly charged ions too weakly, so without outer waters a reaction that neutralises charge is often too favourable by many powers of ten.", "structures": "The learned potential OrbMol-v2, with a cheap continuum and corrections from DFT, searched the number of bound waters, the donors, the protons' places, the shape and the conformation. The lowest forms were then relaxed in B3LYP-D4 by PySCF, in C-PCM water with SMD's radii, with def2-SVP on H to F, def2-TZVP on heavier atoms (less the main groups' f functions), and diffuse functions on N, chalcogens and halogens. They were ranked by their free energy in ωB97M-V, the main method, less 8 kJ/mol for each bound water, which is our estimate of its gain from outer waters. The lowest was given outer waters, as were any close second and any likely form with one or two more bound waters, which may last only among outer ones. The lowest of those was then taken, by that method and the potential's vibrations, or by DFT's own where those were in doubt. It's used in every method. The model with no outer waters uses the form from which that cluster was begun, which needn't be its own lowest. Except under its clusters, a species is described below as it is with no outer waters.", "outer_waters": "The learned potential searched about 250 arrangements of the outer waters on that form, and B3LYP-D4 relaxed the whole of the likeliest cluster in which the solute keeps its protons and ligands. Its vibrations are from one-sided differences of DFT's forces, less the potential's estimate of their anharmonic error. A solute X has the chemical potential of X(H₂O)₁₂, less that of (H₂O)₁₂ at a twelfth of the liquid's concentration. One minimum so stands for the liquid's many arrangements. Bound waters may come off as it relaxes, which leaves more than 12 outer ones, and those further ones are subtracted at water's own chemical potential. The solute's conformation isn't searched again among the waters, so it may keep an inner hydrogen bond that they would really open. A free ligand, or an ion with only water's ligands, usually has the mean of two or three independent searches. Any CCSD(T) value with outer waters is ωB97M-V's, plus what CCSD(T) changes in the reaction without them, in which each proton is for this counted as H₃O⁺ less H₂O. There is none if a species has another form among the waters.", "free_energies": "All methods share the terms for nuclear motion: a rigid rotor with B3LYP-D4's unscaled harmonic vibrations, from differences of its forces, with Grimme's free-rotor entropy for modes under about 100 cm⁻¹. Small imaginary wavenumbers, which waters' nearly free turns often give, count as real. The terms include the spin's multiplicity and the symmetry number, which for a complex and its clusters is that of its donors on the nearest ideal polyhedron, halved if it's chiral and its ligand isn't. A linear complex has the whole molecule's, if that is larger. Other forms, conformers and orbital degeneracy aren't counted. Solutes are at 1 mol/L, and water is the pure liquid.", "energies": "Final energies are single points by PySCF, in the def2-TZVPD basis with density fitting, in SMD's continuum of water at 25 °C, with SMD18's radii for Br and I and at least 2 Å for each metal. Elements past Kr have def2's scalar-relativistic core potentials, and there is no other relativity, no spin–orbit coupling and no counterpoise correction. The second continuum is C-PCM, with 1.2 times the van der Waals radii (1.32 Å for H, and at least 2.4 Å for metals) and no surface tensions. The values in a vacuum are on the same structures. There most ions with two or more negative charges don't bind their last electrons, which only the basis holds in. Ba's radius in SMD is set to 2.68 Å, from Mantina and colleagues (doi:10.1021/jp8111556), in place of PySCF's default of 2.49 Å.", "water": "With outer waters, a water molecule's chemical potential is the step from (H₂O)₁₂ to (H₂O)₁₃, by the means of about 16 searches of each. Without them, it's that of one molecule in the continuum, at 55.34 mol/L.", "properties": "Charges, spins and Wiberg's bond orders are of ωB97M-V's orbitals in SMD, in intrinsic atomic orbitals that are built on the free atoms' Hartree–Fock orbitals. The frontier levels are that calculation's too, where the lowest empty one is often a diffuse state, and the dipole is about the centre of mass.", "tests": "Of 464 species that were searched again with twice the starts, 13 came out over 14 kJ/mol lower with outer waters, which is 2.5 powers of ten in a constant, and 13 as much higher. The largest fall was 25 kJ/mol. Of 925 searches of outer waters on ions that had several, 1 ended over 25 kJ/mol above their middle one, or the lower of two. Such a stray is left out, but wouldn't be noticed in a complex with a ligand, which nearly always has only one. In 189 reactions with no outer waters, ωB97M-V/def2-QZVPPD was 2.9 kJ/mol from the main method on average (4.2% of their free energies' mean size). In 189 reactions with no outer waters, ωB97M-V by Psi4 was 0.9 kJ/mol from the main method on average (1.3% of their free energies' mean size).", "runs": "The runs below include those on rival forms, whose warnings needn't apply to the forms that are used."}, "results": [{"model": "with 12 outer waters", "equation": "[Ba(H₂O)₉]²⁺ + Br⁻ ⇌ [BaBr(H₂O)₈]⁺ + H₂O", "known_error": "Against 553 binding constants that were measured, or follow from measured constants, ωB97M-V's values with 12 outer waters were 2.5 powers of ten off on average (50% of their mean size), with a mean error of +1.8. The other methods' average misses were: PBE0-D3(BJ) 3.3, r²SCAN-D4 2.9, CCSD(T) 2.5 (on 131). Between like-charged cases that differ only in the ion or the ligand, the 2741 changes were off by 67% of their measured mean size, and 92% of the 1754 of a power of ten or more had the right sign. Within one oxidation state, the 2708 changes were off by 67% of their measured mean size, and 92% of the 1736 of a power of ten or more had the right sign. The check of ωB97M-V, whose marks were 2 powers of ten, 50% and 85%, was missed. For the 270 with a ligand that we class, like this one, as binding by one donor, the mean error was +0.3, with a standard deviation of 1.9. For the 137 with this case's charges, the mean error was +1.3, with a standard deviation of 2.0. For the 10 with this ion, the mean error was +0.8, with a standard deviation of 3.5. For the 9 with this ligand, the mean error was −0.7, with a standard deviation of 1.3.", "scatter": "Independent searches of one solute's outer waters scatter by about 6 kJ/mol, which here is a standard deviation of about 1.4 in the value.", "log₁₀ K of binding": {"ωB97M-V": -1.1, "PBE0-D3(BJ)": 0.3, "r²SCAN-D4": -0.8}, "agreement": "The 3 methods differ in sign, and span 1.4, or 127% of ωB97M-V's value. They share the structures and the model of the water, whose errors aren't in that spread."}, {"model": "with no outer waters", "equation": "[Ba(H₂O)₉]²⁺ + Br⁻ ⇌ [BaBr(H₂O)₇]⁺ + 2 H₂O", "known_error": "Against 553 binding constants that were measured, or follow from measured constants, ωB97M-V's values with no outer waters were 9.3 powers of ten off on average (185% of their mean size), with a mean error of +9.3. The other methods' average misses were: PBE0-D3(BJ) 10.0, r²SCAN-D4 10.1, LC-ωPBE-D3(BJ) 10.4, CCSD(T) 9.1 (on 188). Between like-charged cases that differ only in the ion or the ligand, the 2741 changes were off by 121% of their measured mean size, and 93% of the 1754 of a power of ten or more had the right sign. Within one oxidation state, the 2708 changes were off by 120% of their measured mean size, and 93% of the 1736 of a power of ten or more had the right sign. The check of ωB97M-V, whose marks were 2 powers of ten, 50% and 85%, was missed. For the 270 with a ligand that we class, like this one, as binding by one donor, the mean error was +6.9, with a standard deviation of 5.1. For the 137 with this case's charges, the mean error was +7.7, with a standard deviation of 4.2. For the 10 with this ion, the mean error was +4.3, with a standard deviation of 5.2. For the 9 with this ligand, the mean error was +8.0, with a standard deviation of 1.6.", "log₁₀ K of binding": {"ωB97M-V": 3.6, "PBE0-D3(BJ)": 4.8, "r²SCAN-D4": 3.8, "LC-ωPBE-D3(BJ)": 4.5}, "agreement": "The 4 methods agree in sign, and span 1.2, or 33% of ωB97M-V's value. They share the structures and the model of the water, whose errors aren't in that spread.", "in_another_continuum": {"ωB97M-V in C-PCM": 0.9}}], "free_energy's_parts_kJ_per_mol": {"ωB97M-V energy in a vacuum": -620.6, "ωB97M-V SMD solvation": 621.1, "B3LYP-D4 nuclear motion, with spin and symmetry": -21.2, "total with no outer waters": -20.7, "ωB97M-V change to the model with outer waters": 27.1, "total with 12 outer waters": 6.4}, "species": [{"species": "[Ba(H₂O)₉]²⁺", "spin": "singlet", "coordination_number": 9, "shape": "tricapped trigonal prismatic", "bonds_to_the_centre": [{"donor": "H₂O", "B3LYP-D4_lengths_Å": [2.837, 2.84, 2.84, 2.843, 2.843, 2.843, 2.853, 2.855, 2.857], "ωB97M-V_bond_orders": [0.04, 0.04, 0.04, 0.04, 0.04, 0.04, 0.04, 0.04, 0.04]}], "ωB97M-V_charges_e": {"Ba": 1.83, "H₂O, on average": 0.02}, "most_positive_proton": {"on": "O", "ωB97M-V_charge_e": 0.421, "B3LYP-D4_bond_length_Å": 0.969}, "ωB97M-V_levels_eV": {"highest filled": -11.929, "lowest empty": 0.195}, "ωB97M-V_dipole_D": 3.7, "ωB97M-V_SMD_solvation_energy_kJ_per_mol": -777.5, "B3LYP-D4_zero_point_energy_kJ_per_mol": 541.3, "B3LYP-D4_symmetric_stretch_of_the_bonds_to_the_centre_cm⁻¹": 205, "symmetry_number": 6, "searched": {"relaxations by the learned potential": 132, "constitutions ranked by DFT": 6, "forms that DFT began to relax": 6}, "other_forms": [{"form": "[Ba(H₂O)₈]²⁺", "spin": "singlet", "shape": "square antiprismatic", "donors": {"H₂O": 8}, "free_energy_above_it_with_no_outer_waters_kJ_per_mol": {"ωB97M-V": -0.6, "PBE0-D3(BJ)": -3.5, "r²SCAN-D4": 1.4, "LC-ωPBE-D3(BJ)": -4.7}}, {"form": "[Ba(H₂O)₇]²⁺", "spin": "singlet", "shape": "capped trigonal prismatic", "donors": {"H₂O": 7}, "free_energy_above_it_with_no_outer_waters_kJ_per_mol": {"ωB97M-V": 2.5, "PBE0-D3(BJ)": -2.9, "r²SCAN-D4": 5.3, "LC-ωPBE-D3(BJ)": -4.9}}], "forms_compared_with_outer_waters": {"about": "Each is from its own search, and as DFT left it. Their free energies are by ωB97M-V and the learned potential's vibrations, and are unsure by about 10 kJ/mol. ", "forms": [{"form": "[Ba(H₂O)₉]²⁺", "spin": "singlet", "shape": "capped square antiprismatic", "donors": {"H₂O": 9}, "free_energy_kJ_per_mol": 0}, {"form": "[Ba(H₂O)₈]²⁺", "spin": "singlet", "shape": "square antiprismatic", "donors": {"H₂O": 8}, "free_energy_kJ_per_mol": 4}]}, "its_clusters_with_outer_waters": [{"hydrogen_bonds_given_to_the_outer_waters": 17, "hydrogen_bonds_taken_from_them": 6, "ωB97M-V_charge_on_them_e": 0.55, "B3LYP-D4_bonds_to_the_centre_Å": {"H₂O": [2.805, 2.842, 2.847, 2.872, 2.889, 2.909, 2.936, 2.967, 2.967]}, "ωB97M-V_chemical_potential_less_that_with_no_outer_waters_kJ_per_mol": 20.3}, {"hydrogen_bonds_given_to_the_outer_waters": 15, "hydrogen_bonds_taken_from_them": 7, "ωB97M-V_charge_on_them_e": 0.37, "B3LYP-D4_bonds_to_the_centre_Å": {"H₂O": [2.824, 2.869, 2.894, 2.898, 2.91, 2.918, 2.924, 2.926, 2.927]}, "ωB97M-V_chemical_potential_less_that_with_no_outer_waters_kJ_per_mol": 21.2}]}, {"species": "Br⁻", "spin": "singlet", "ωB97M-V_most_negative_donor's_charge_e": -1.0, "ωB97M-V_levels_eV": {"highest filled": -8.432, "lowest empty": 1.622}, "ωB97M-V_dipole_D": 0.0, "ωB97M-V_SMD_solvation_energy_kJ_per_mol": -253.0, "B3LYP-D4_zero_point_energy_kJ_per_mol": 0.0, "symmetry_number": 1, "its_clusters_with_outer_waters": [{"hydrogen_bonds_given_to_the_outer_waters": 0, "hydrogen_bonds_taken_from_them": 4, "ωB97M-V_charge_on_them_e": -0.25, "ωB97M-V_chemical_potential_less_that_with_no_outer_waters_kJ_per_mol": -22.8}, {"hydrogen_bonds_given_to_the_outer_waters": 0, "hydrogen_bonds_taken_from_them": 5, "ωB97M-V_charge_on_them_e": -0.27, "ωB97M-V_chemical_potential_less_that_with_no_outer_waters_kJ_per_mol": -19.4}, {"hydrogen_bonds_given_to_the_outer_waters": 0, "hydrogen_bonds_taken_from_them": 4, "ωB97M-V_charge_on_them_e": -0.24, "ωB97M-V_chemical_potential_less_that_with_no_outer_waters_kJ_per_mol": -23.0}]}, {"species": "[BaBr(H₂O)₇]⁺", "spin": "singlet", "coordination_number": 8, "shape": "distorted dodecahedral", "bonds_to_the_centre": [{"donor": "Br", "B3LYP-D4_lengths_Å": [3.528], "ωB97M-V_bond_orders": [0.07]}, {"donor": "H₂O", "B3LYP-D4_lengths_Å": [2.775, 2.78, 2.781, 2.782, 2.831, 2.832, 2.835], "ωB97M-V_bond_orders": [0.04, 0.04, 0.04, 0.04, 0.04, 0.04, 0.04]}], "ωB97M-V_charges_e": {"Ba": 1.82, "Br": -0.84, "H₂O, on average": 0.0}, "most_positive_proton": {"on": "O", "ωB97M-V_charge_e": 0.425, "B3LYP-D4_bond_length_Å": 0.97}, "ωB97M-V_levels_eV": {"highest filled": -9.312, "lowest empty": 0.239}, "ωB97M-V_dipole_D": 18.6, "ωB97M-V_SMD_solvation_energy_kJ_per_mol": -347.8, "B3LYP-D4_zero_point_energy_kJ_per_mol": 424.4, "symmetry_number": 1, "searched": {"relaxations by the learned potential": 132, "constitutions ranked by DFT": 6, "forms that DFT began to relax": 6}, "other_forms": [{"form": "[BaBr(H₂O)₆]⁺", "spin": "singlet", "shape": "pentagonal bipyramidal", "donors": {"Br": 1, "H₂O": 6}, "free_energy_above_it_with_no_outer_waters_kJ_per_mol": {"ωB97M-V": 6.8, "PBE0-D3(BJ)": 7.5, "r²SCAN-D4": 9.6, "LC-ωPBE-D3(BJ)": 4.1}}], "B3LYP-D4_harmonic_wavenumbers_cm⁻¹": "9 19 24 27 34 38 41 46 50 52 60 77 84 86 89 99 114 117 129 136 153 156 162 175 179 187 194 200 207 213 215 226 274 285 290 301 302 315 319 465 471 520 1558 1564 1568 1573 1573 1576 1578 3630 3638 3649 3766 3768 3769 3770 3812 3813 3816 3845 3848 3849 3850", "B3LYP-D4_atoms_Å": "Ba 0.000 0.000 0.000; Br 0.199 2.890 -2.015; O 1.021 -2.584 0.084; O -0.351 -1.186 -2.491; O -2.433 1.061 -0.995; O -2.068 -1.007 1.553; O 0.104 2.510 1.308; O 2.572 0.813 -0.860; O 1.312 -0.407 2.419; H 1.486 -2.998 0.828; H 1.645 -1.242 2.782; H 0.060 3.099 0.529; H -2.078 1.845 -1.458; H -3.018 -0.935 1.376; H 0.209 -1.885 -2.863; H 2.336 1.642 -1.320; H 0.960 -3.275 -0.593; H -0.562 2.850 1.925; H -1.996 -1.598 2.319; H 3.294 1.051 -0.258; H -3.153 1.400 -0.440; H 1.424 0.241 3.130; H -0.727 -0.730 -3.260", "forms_compared_with_outer_waters": {"about": "Each is from its own search, and as DFT left it. Their free energies are by ωB97M-V and the learned potential's vibrations, and are unsure by about 10 kJ/mol. ", "forms": [{"form": "[BaBr(H₂O)₈]⁺", "spin": "singlet", "shape": "capped square antiprismatic", "donors": {"Br": 1, "H₂O": 8}, "free_energy_kJ_per_mol": 0}, {"form": "[BaBr(H₂O)₇]⁺", "spin": "singlet", "shape": "dodecahedral", "donors": {"Br": 1, "H₂O": 7}, "free_energy_kJ_per_mol": 18}]}, "its_clusters_with_outer_waters": [{"its_form_in_this_cluster": {"form": "[BaBr(H₂O)₈]⁺", "spin": "singlet", "shape": "capped square antiprismatic", "donors": {"Br": 1, "H₂O": 8}}, "hydrogen_bonds_given_to_the_outer_waters": 13, "hydrogen_bonds_taken_from_them": 7, "ωB97M-V_charge_on_them_e": 0.31, "B3LYP-D4_bonds_to_the_centre_Å": {"Br": [3.69], "H₂O": [2.844, 2.849, 2.856, 2.87, 2.9, 2.905, 2.913, 2.937]}, "ωB97M-V_chemical_potential_less_that_with_no_outer_waters_kJ_per_mol": 8.0}], "the_first_cluster's_B3LYP-D4_atoms_Å": "Ba 0.000 0.000 0.000; Br 0.636 3.066 -1.952; O 0.626 -2.720 0.786; O -1.526 -1.989 -1.397; O -2.090 1.220 -1.505; O -2.164 -0.222 1.851; O -0.356 2.620 1.224; O 2.582 1.390 0.155; O 1.241 -0.224 2.617; H 1.493 -2.695 1.248; H 2.006 -0.832 2.501; H -0.253 3.161 0.417; H -1.651 2.049 -1.774; H -2.728 -0.945 1.497; H -0.929 -2.709 -1.692; H 2.360 2.076 -0.506; H -0.023 -3.099 1.423; H -1.289 2.725 1.523; H -1.810 -0.569 2.704; H 2.573 1.847 1.029; H -2.955 1.470 -1.076; H 1.611 0.663 2.827; H -1.964 -1.632 -2.207; O 1.752 -1.120 -1.940; H 2.654 -1.128 -1.556; H 1.513 -2.063 -2.054; O 0.636 -3.699 -1.718; H 0.704 -3.553 -0.740; H 0.812 -4.637 -1.877; O 1.993 2.409 2.636; H 1.116 2.699 2.297; H 2.324 3.104 3.251; O 3.107 -2.109 1.857; H 3.591 -1.711 1.092; H 3.762 -2.602 2.374; O -1.374 -3.521 2.520; H -1.215 -2.820 3.197; H -1.350 -4.366 2.994; O -2.639 -0.588 -3.469; H -3.598 -0.667 -3.580; H -2.510 0.172 -2.848; O -3.240 -2.541 0.676; H -2.695 -3.009 1.346; H -2.648 -2.433 -0.108; O -2.978 2.342 2.023; H -2.770 1.374 2.084; H -3.325 2.600 2.889; O 3.025 4.280 4.384; H 3.225 5.132 3.964; H 2.427 4.504 5.114; O -4.431 1.746 -0.280; H -4.781 0.842 -0.095; H -4.069 2.057 0.579; O -0.816 -1.277 3.984; H -0.869 -1.040 4.921; H 0.022 -0.879 3.628; O 4.052 -0.810 -0.353; H 4.982 -0.685 -0.594; H 3.688 0.091 -0.166; O -5.374 -0.830 0.143; H -4.675 -1.461 0.425; H -6.064 -0.897 0.819"}], "run_times": ["a search by a learned potential (OrbMol-v2, with a cheap continuum), with single points and forces by B3LYP-D4 in C-PCM water in PySCF, 2 runs (29 to 31 atoms): 397 to 457 s each on 8 vCPUs (AMD EPYC, Intel Xeon).", "relaxation of the likeliest forms by B3LYP-D4 in C-PCM water, in PySCF, 2 runs (23 to 31 atoms): 475 to 2,583 s each on 8 vCPUs (AMD EPYC, Intel Xeon).", "a search by a learned potential (OrbMol-v2, with a cheap continuum), with single points by B3LYP-D4 in C-PCM water in PySCF (3 atoms): 18 s on 8 vCPUs (AMD EPYC).", "relaxation of the likeliest forms by B3LYP-D4 in C-PCM water, in PySCF (3 atoms): 17 s on 4 vCPUs (AMD EPYC).", "vibrations by B3LYP-D4 in C-PCM water, in PySCF (3 atoms): 5 s on 4 vCPUs (AMD EPYC).", "def2-TZVPD single points in PySCF, in four functionals in SMD water, and in ωB97M-V also in C-PCM and a vacuum, 9 runs (1 to 31 atoms): 11 to 1,413 s each on 4 vCPUs (AMD EPYC, Intel Xeon).", "vibrations by B3LYP-D4 in C-PCM water, in PySCF, 6 runs (20 to 28 atoms): 308 to 1,017 s each on 16 vCPUs (AMD EPYC, Intel Xeon).", "a search of outer waters by a learned potential (OrbMol-v2, with a cheap continuum), 9 runs (37 to 64 atoms): 426 to 1,365 s each on 32 vCPUs (AMD EPYC, Intel Xeon).", "relaxation with outer waters by B3LYP-D4 in C-PCM water, in PySCF, 8 runs (37 to 64 atoms): 309 to 1,693 s each on 16 vCPUs (AMD EPYC, Intel Xeon).", "def2-TZVPD single points in PySCF, in three functionals in SMD water, 6 runs (59 to 64 atoms): 760 to 1,557 s each on 32 vCPUs (AMD EPYC, Intel Xeon).", "vibrations with outer waters by B3LYP-D4 in C-PCM water, in PySCF, 12 runs (37 to 64 atoms): 790 to 4,805 s each on 32 vCPUs (AMD EPYC, Intel Xeon).", "single point by B3LYP-D4 in C-PCM water, in PySCF (1 atoms): 13 s on 4 vCPUs (AMD EPYC).", "def2-TZVPD single points in PySCF, in three functionals in SMD water, 3 runs (37 atoms): 606 to 923 s each on 8 vCPUs (AMD EPYC).", "relaxation of the likeliest forms by B3LYP-D4 in C-PCM water, in PySCF (29 atoms): 3,915 s on 16 vCPUs (AMD EPYC).", "a search for forms with more bound waters by a learned potential (OrbMol-v2, with a cheap continuum), with single points by B3LYP-D4 in C-PCM water in PySCF (26 atoms): 70 s on 8 vCPUs (AMD EPYC).", "relaxation with outer waters by B3LYP-D4 in C-PCM water, in PySCF (62 atoms): 1,501 s on 32 vCPUs (AMD EPYC)."]}